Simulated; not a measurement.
{"formula": "Ni3Rh4Si", "space_group": "I4/mmm", "property": "band gap", "method": {"name": "HSE06, without phonons or spin–orbit coupling", "program": "dft", "known_error": "In our tests HSE06 closed several narrow gaps, of up to 0.3 eV, and an optical one of 0.75 eV. A zero can also be false where the real crystal has a lower symmetry."}, "notes": ["The remaining notes are on the crystal's structure and ground state.", "r²SCAN can give a metal moments that are too large, or that the real one lacks, and can choose the wrong order."], "caution": "The crystal's structure or ground state is in some doubt; see the notes after the results.", "structure": {"cell": {"a": 4.007, "c": 12.357}, "sites": [["Ni", "2a", 0, 0, 0], ["Ni", "4e", 0, 0, 0.2471], ["Rh", "8g", 0, 0.5, 0.1197], ["Si", "2b", 0, 0, 0.5]], "relaxed_in": "r²SCAN", "starting_structure": "a calculated one from the Alexandria database"}, "values": {"band_gap_eV": 0.0}, "ground_state": {"method": "r²SCAN", "program": "dft", "energy_above_hull_meV_per_atom": 68, "band_gap_eV": 0.0, "magnetic_order": "ferrimagnetic", "kind_of_order_is_decided_in_this_method": false}, "notes_on_the_results": {"notes": ["Neither spin has a gap at the Fermi level in HSE06.", "The remaining notes are on the crystal's structure and ground state.", "The magnetic order is undecided, since the lowest states are too close to rank with confidence."]}, "run_times": {"this_property": ["HSE06 single point with band energies (8 atoms, 147 k-points, bands at 13 k-points, spin-polarised): 7.3 min on 16 vCPUs (AMD EPYC).", "HSE06 single point (8 atoms, 147 k-points, spin-polarised): 2.3 min on 16 vCPUs (AMD EPYC).", "Together these used 2.6 vCPU-hours."]}}